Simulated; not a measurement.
{"formula": "Ca2ZrMoO6", "space_group": "P2_1/c", "property": "band gap", "method": {"name": "HSE06, without phonons or spin–orbit coupling", "program": "dft", "known_error": "In our one test on a magnet of a 4d or 5d metal HSE06's gap was about 2 eV wider than the measured one, and in 44 magnetic insulators of 3d metals it missed by 0.7 eV on average."}, "notes": ["Those differ slightly, which adds to the error of any difference between the runs, and can by itself fail a check.", "Whether the gap is direct is judged in the zone of the magnetic cell, which is twice as large as the crystal's primitive cell and folds its bands.", "An atomic sphere holds only a third to three quarters of a 4d or 5d ion's spin.", "The remaining notes are on the crystal's structure and ground state.", "The gap in r²SCAN+U may be too narrow, but a U on Mo or W can also open a gap in a crystal that is really a metal.", "r²SCAN+U can choose the wrong magnetic order, or give one to a crystal that really has none."], "caution": "Some of these results are doubtful; see the notes after them.", "structure": {"cell": {"a": 5.543, "b": 5.713, "c": 9.645, "beta": 125.28}, "sites": [["Ca", "4e", 0.2656, 0.0519, 0.7492], ["Zr", "2a", 0, 0, 0], ["Mo", "2d", 0.5, 0, 0.5], ["O", "4e", 0.1532, 0.0353, 0.2554], ["O", "4e", 0.2559, 0.7053, 0.0567], ["O", "4e", 0.3588, 0.2095, 0.0538]], "relaxed_in": "r²SCAN+U (U = 2.7 eV on Mo)", "starting_structure": "a calculated one from the Alexandria database"}, "values": {"band_gap_eV": 1.58, "gap_type": "indirect", "least_direct_gap_eV": 1.69, "sizes_of_the_largest_moments_within_atomic_spheres_μB": {"Mo": 1.08}}, "ground_state": {"method": "r²SCAN+U", "program": "dft", "energy_above_hull_meV_per_atom": 8, "band_gap_eV": 1.46, "magnetic_order": "antiferromagnetic"}, "notes_on_the_results": {"notes": ["HSE06 can hold up moments and open a false gap in a compound of a 4d or 5d metal that is really a metal, as many ruthenates and molybdates are."]}, "run_times": {"this_property": ["HSE06 single point with band energies (40 atoms, 16 k-points, bands at 3 k-points, spin-polarised): 2.2 min on 32 vCPUs (AMD EPYC).", "PBEsol+U single point, 2 runs (40 atoms, 8 k-points, spin-polarised): 27 to 47 s each on 4 vCPUs (AMD EPYC).", "PBEsol+U search for the lowest filling of the orbitals (40 atoms, 8 k-points, spin-polarised, light settings): 3.5 min on 4 vCPUs (AMD EPYC).", "HSE06 single point with band energies (40 atoms, 16 k-points, bands at 3 k-points, spin-polarised): 8.5 min on 32 vCPUs (AMD EPYC).", "Together these used 6.0 vCPU-hours."]}}